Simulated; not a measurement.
{"formula": "YAl7N8", "space_group": "Cm", "property": "point defect", "of": {"defect": "Mg on Y's site"}, "method": {"name": "DD-RSH-CAM supercell at one k-point, with the atoms held where r²SCAN left them after a search in PBEsol, and corrected for its size", "program": "VASP 6.6.1, with our DFT code for the band gap and the permittivities, and pydefect 0.10.1 for the correction", "known_error": "Four deep acceptors' levels were 0.4 to 1.2 eV deeper than measured."}, "notes": ["Charges from +1 to −1 were calculated, in a supercell of 64 atoms whose images lie 9.8 Å apart. There, at one mean-value k-point, away from Γ, VASP relaxed seven defect structures with PBEsol, and then, with r²SCAN, the best at each charge that the defect held. A relaxation stops, often at its first step in the second functional, once it is predicted to gain under 4 meV more in the first or 8 meV in the second, and that gain is counted. One that runs out of steps may have up to 50 meV left. The size correction (after Kumagai and Oba) uses a static permittivity of 8.8 to 10.2 by axis.", "Only the nearest neighbours are listed, so longer bonds may be left out.", "The remaining notes are on the crystal's structure and ground state.", "The gap in r²SCAN is typically 20 to 30% too narrow, by our tests."], "values": {"host_band_gap_eV": 5.22, "stable_charges": [0, -1], "further_charges_may_be_stable": true, "transition_levels": [{"charges": "0/-1", "above_valence_band_eV": 1.28, "below_conduction_band_eV": 3.94}]}, "structure": {"cell": {"a": 10.182, "b": 6.377, "c": 7.505, "beta": 132.21}, "sites": [["Y", "2a", 0, 0, 0], ["Al", "2a", 0.0957, 0, 0.6747], ["Al", "2a", 0.5066, 0, 0.017], ["Al", "2a", 0.5782, 0, 0.6701], ["Al", "4b", 0.2526, 0.2555, 0.5069], ["Al", "4b", 0.3453, 0.2474, 0.1841], ["N", "2a", 0.219, 0, 0.0078], ["N", "2a", 0.285, 0, 0.6752], ["N", "2a", 0.7011, 0, 0.0124], ["N", "2a", 0.7467, 0, 0.6391], ["N", "4b", 0.0348, 0.2706, 0.1953], ["N", "4b", 0.4445, 0.2547, 0.5126]], "relaxed_in": "r²SCAN", "starting_structure": "an ordered model of a disordered alloy, made by putting other elements into a structure from the Materials Project or the Crystallography Open Database and relaxing it with the learned potential PET-OMat"}, "ground_state": {"method": "r²SCAN", "program": "our DFT code", "energy_above_hull_meV_per_atom": 152, "magnetic_order": "none"}, "notes_on_the_results": {"notes": ["VASP then ran DD-RSH-CAM on three of the defect's structures and on the perfect cell, with the atoms held. Those are the states that were stable in r²SCAN or might become so, and the hybrid hasn't tested any other charge. The valence-band top is the perfect cell's highest level, moved by r²SCAN's step from its k-point to the true top, and the gap of 5.2 eV is DD-RSH-CAM's by our DFT code. DD-RSH-CAM's share of exact exchange falls from 100% at short range to 22% at long range, which is the inverse of the crystal's electronic permittivity, and is half way between at 0.3 Å.", "As the Fermi level rises through the gap, the defect's charge goes from 0 to −1. (0/−1) lies 1.28 eV above the valence-band top and 3.94 eV below the conduction-band bottom. No positive state was found to be stable in the gap (but no starting structure put a second hole into the first one's distortion).", "Counting from the valence-band top, the study from r²SCAN's energies, in HSE06's gap of 4.5 eV, has (0/−1) at 0.89 eV. That puts (0/−1) 3.64 eV below HSE06's conduction-band bottom. That study's energy at a charge of 0 isn't plain r²SCAN's, whose self-interaction tends to spread a carrier. The trapped hole's energy is taken from its orbital, as calculated in the same structure without that carrier.", "At a charge of −1, it has 4 N at 2.00 to 2.06 Å, where Y had 4 N at 2.13 to 2.19 Å. At a charge of 0, with one unpaired electron and 74% of the atoms' spin on one N, it has 4 N at 1.99 to 2.14 Å, where Y had 4 N at 2.13 to 2.19 Å, and one Al atom has moved 0.8 Å towards the defect's site.", "With self-interaction taken out, the study in r²SCAN traps a hole 0.89 eV from the valence-band top, at a charge of 0. Methods can differ by half an eV or more on such a carrier, even on one structure."]}, "run_times": {"this_property": ["Our DFT code, r²SCAN DFPT permittivity and Born charges with their ground state (16 atoms, 45 k-points, 45-point k-mesh for the density and further k-points of its own for the field's response): 12 s on 16 vCPUs (AMD EPYC).", "Our DFT code, RPA@r²SCAN dielectric matrix at one q-point with its ground state (16 atoms, 3 k-points, 753 empty bands, 150 eV screening cutoff): 13 s on 16 vCPUs (AMD EPYC).", "Our DFT code, DD-RSH-CAM single point (16 atoms, 3×3×3 k-mesh): 17 s on 16 vCPUs (AMD EPYC).", "Our DFT code, DD-RSH-CAM's screened stand-in single point with band energies (16 atoms, 3×3×3 k-mesh, bands at 1 k-point): 25 s on 16 vCPUs (AMD EPYC).", "Our DFT code, r²SCAN single point (16 atoms, 45 k-points): 6 s on 4 vCPUs (AMD EPYC).", "Our DFT code, HSE06 single point with band energies (16 atoms, 3×3×3 k-mesh, bands at 1 k-point): 25 s on 16 vCPUs (AMD EPYC).", "Our DFT code, r²SCAN single point with band energies (16 atoms, 108 k-points, bands at 4 k-points): 12 s on 4 vCPUs (AMD EPYC).", "Our DFT code, r²SCAN DFPT Γ-point phonons, permittivity and Born charges with their ground state (16 atoms, 45 k-points, 45-point k-mesh for the density and further k-points of its own for the field's response): 26 s on 16 vCPUs (AMD EPYC).", "pydefect, finite-size charge corrections, 12 runs: 2 to 3 s each on 4 vCPUs (AMD EPYC), summing to 26 s.", "Its runs, timed or not, include those on the perfect crystal, and the semilocal search for the defect's structures."]}}